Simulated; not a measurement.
{"formula": "Fe3OF5", "space_group": "C2/m", "property": "lattice thermal conductivity", "of": {"temperature_K": 600}, "method": {"name": "the phonons' Boltzmann equation with three-phonon, four-phonon and isotope scattering but none by spins, and wave-like tunnelling between branches, on forces from r²SCAN+U", "program": "The DFT code, phono3py 4.13 and FourPhonon 1.3, with our own scripts for the force constants", "known_error": "In our test of r²SCAN near 300 K on 7 crystals with such strongly damped phonons, it was typically a factor of 1.4 from the measured value, and mostly too low. None of those was a metal or a magnet, or held hydrogen."}, "notes": ["The crystal is taken as perfectly ordered, and any mixing of its elements on one kind of site, as in a solid solution, would usually lower the conductivity, and greatly if their masses differ widely.", "The conductivity is a mean over directions, for the perfect lattice as it is at 0 K, whether or not that survives to this temperature.", "The force constants were fitted to the forces in 78 randomly displaced supercells, with Born charges found by perturbation theory with PBEsol+U, on the crystal as relaxed in that, with a U of 3.5 eV on Fe.", "The forces are those of the ferrimagnetic state that was calculated, at 0 K. Heat that the spins carry is left out, and so is their scattering of phonons. That scattering would lower the lattice's part, above all where the spins are disordered. In our test at 300 K, MnF₂, MnO and MnTe, and NiO and Fe₂O₃ with a U, came out at 0.7 to 1.4 times their measured conductivities, but Cr₂O₃ at 3.4 times.", "The strongest bonds set the cubic forces' share, which says little of a loosely held atom.", "The carriers' medians are weighted by the heat that each mode carries, and that of the free path needn't be the product of the other two. These medians follow whichever modes still carry the heat, so more scattering can raise them.", "Branches are counted from the lowest at each wavevector.", "The phonons' mesh has 350 wavevectors, and a listed mode's share of the heat is that of all its equivalent wavevectors together. The modes nearest Γ also stand for the longer waves that the mesh misses, so their shares, and those of the lowest frequencies, depend on the mesh. The four-phonon rates are sampled at random, so the lifetime and share of a mode that is scattered mostly that way can be far off.", "Tunnelling between branches is in the conductivity, and is left out of the shares of the heat and of the medians.", "An element's sites are numbered in the order in which the structure lists them.", "The heat capacity and the diffusivity too are the vibrations' alone.", "Wavevectors q are in the reciprocal axes of the conventional cell.", "The remaining notes are on the crystal's structure and ground state.", "In our tests on five chlorides and bromides, the gap in r²SCAN with a U was up to 1.5 eV too narrow. We have tested no fluoride, whose gap may be several eV too narrow.", "r²SCAN+U can choose the wrong magnetic order, or give one to a crystal that really has none."], "caution": "Some of these results are doubtful; see the notes after them.", "values": {"conductivity_W_per_m_K": 3.3, "conductivity_by_axis_W_per_m_K": {"a": 3.5, "b": 3.1, "c": 3.3}, "principal_conductivities_W_per_m_K": [3.1, 3.3, 3.7], "isotopically_pure_conductivity_W_per_m_K": 3.3, "conductivity_in_100_nm_grains_W_per_m_K": 3.0, "conductivity_by_axis_within_one_100_nm_grain_W_per_m_K": {"a": 3.1, "b": 2.7, "c": 3.0}, "frequency_below_which_heat_is_carried_in_100_nm_grains_cm-1": {"50%": 83, "90%": 216}, "percent_of_heat_by_the_lowest_three_branches_in_100_nm_grains": 62, "lattice_thermal_diffusivity_mm2_per_s": 0.99, "isochoric_heat_capacity_MJ_per_m3_K": 3.36, "heat_carriers": {"median_free_path_nm": 8.2, "median_speed_km_per_s": 2.9, "median_lifetime_ps": 2.5, "percent_of_heat_capacity_that_carries_half_the_heat": 1.4}, "frequency_below_which_heat_is_carried_cm-1": {"50%": 75, "90%": 207}, "percent_of_heat_by_frequency_cm-1": {"0 to 50": 26, "50 to 100": 41, "100 to 150": 15, "150 to 200": 7, "200 to 250": 5, "250 to 300": 2, "over 300": 4}, "percent_of_heat_by_branch": {"1": 29, "2": 22, "3": 16, "4": 3, "5": 3, "6": 2, "7 to 54": 25}, "modes_that_carry_the_most_heat": [{"branch": 3, "at": "q = (1/5, 0, 0)", "equivalent_wavevectors": 2, "frequency_cm-1": 50, "speed_km_per_s": 6.4, "lifetime_ps": 6.9, "percent_of_heat": 2.2}, {"branch": 3, "at": "q = (0, 1/7, 0)", "equivalent_wavevectors": 2, "frequency_cm-1": 47, "speed_km_per_s": 6.5, "lifetime_ps": 6.4, "percent_of_heat": 1.9}, {"branch": 3, "at": "q = (1/5, 1/7, 0)", "equivalent_wavevectors": 4, "frequency_cm-1": 67, "speed_km_per_s": 6.3, "lifetime_ps": 3.5, "percent_of_heat": 1.8}, {"branch": 1, "at": "q = (1/5, 1/7, 0)", "equivalent_wavevectors": 4, "frequency_cm-1": 29, "speed_km_per_s": 2.9, "lifetime_ps": 16, "percent_of_heat": 1.8}, {"branch": 2, "at": "q = (0, 1/7, 0)", "equivalent_wavevectors": 2, "frequency_cm-1": 24, "speed_km_per_s": 3.3, "lifetime_ps": 23, "percent_of_heat": 1.8}, {"branch": 1, "at": "q = (1/5, 0, 0)", "equivalent_wavevectors": 2, "frequency_cm-1": 24, "speed_km_per_s": 3.2, "lifetime_ps": 21, "percent_of_heat": 1.6}, {"branch": 1, "at": "q = (0, 1/7, 0)", "equivalent_wavevectors": 2, "frequency_cm-1": 14, "speed_km_per_s": 2.1, "lifetime_ps": 55, "percent_of_heat": 1.6}, {"branch": 3, "at": "q = (1/5, 1/7, −1/5)", "equivalent_wavevectors": 4, "frequency_cm-1": 75, "speed_km_per_s": 6.1, "lifetime_ps": 2.8, "percent_of_heat": 1.5}], "heat_capacity_weighted_anharmonic_linewidth_percent_of_frequency": 5.7, "cubic_forces_at_classical_thermal_displacements_percent_of_harmonic": 29, "four_phonon_percent_of_heat_carrying_phonons_scattering": 15, "tunnelling_percent_of_conductivity": 25}, "structure": {"cell": {"a": 9.174, "b": 6.738, "c": 7.283, "beta": 109.76}, "sites": [["Fe", "2a", 0, 0, 0], ["Fe", "2c", 0, 0, 0.5], ["Fe", "4i", 0.338, 0, 0.8255], ["Fe", "4i", 0.3562, 0, 0.3468], ["O", "4i", 0.4292, 0, 0.6251], ["F", "4g", 0, 0.2913, 0], ["F", "4i", 0.12, 0, 0.3131], ["F", "4i", 0.2463, 0, 0.047], ["F", "8j", 0.1598, 0.2041, 0.6789]], "relaxed_in": "r²SCAN+U (U = 2.5 eV on Fe)", "starting_structure": "a calculated one from the Alexandria database"}, "ground_state": {"method": "r²SCAN+U", "program": "dft", "energy_above_hull_meV_per_atom": 14, "magnetic_order": "ferrimagnetic"}, "notes_on_the_results": {"notes": ["Those differ slightly, which adds to the error of any difference between the runs, and can by itself fail a check.", "The direction of the lowest principal value lies along b.", "The conductivity would be 15% higher without four-phonon scattering, and unchanged in the relaxation-time approximation.", "Our own correction for the longest sound waves, which phono3py's mesh samples poorly, gives 9% of the conductivity.", "The grains' walls are taken to scatter every phonon. The conductivity in grains includes 0.85 W/(m K) of tunnelling, which was calculated again with the walls' scattering added to the modes' widths. The values by axis within one grain include tunnelling.", "Tunnelling isn't calculated again for the mean values without four-phonon scattering and with one isotope of each element, but is held at 0.85 W/(m K).", "By the fitted force constants, the lowest optical mode at Γ is 78 cm⁻¹, with 85% of its kinetic energy on F (46% on F4 and 16% on F2) and 14% on O; and the lowest mode of the waves that double the cell, at q = (0, 0, 1/2), is 62 cm⁻¹, moving the atoms mostly along b, with 64% of its kinetic energy on Fe (29% on Fe4 and 27% on Fe2) and 31% on F (19% on F4). A mode can be low because its atoms are heavy, so these shares needn't show which atom is held most loosely.", "At 600 K its phonons are strongly damped. Heat then also shifts their frequencies, which is left out, and can change the value by a third or more.", "A separate calculation of its harmonic spectrum, by frozen waves, found no imaginary mode at its own wavevectors."]}, "run_times": {"this_property": ["Drawing of randomly displaced supercells: 2 s on 4 vCPUs (AMD EPYC).", "r²SCAN+U single point, 80 runs (spin-polarised): from 30 s (54 atoms, 9 k-points) to 7.8 min (90 atoms, 9 k-points) on 16 vCPUs, summing to 2.4 h.", "r²SCAN+U single point, with its SCF unconverged (90 atoms, 9 k-points, spin-polarised): 23 min on 16 vCPUs (AMD EPYC).", "r²SCAN+U single point (90 atoms, 9 k-points, spin-polarised): 25 min on 32 vCPUs (AMD EPYC).", "r²SCAN+U single point (72 atoms, 6 k-points, spin-polarised): 17 min on 16 vCPUs (AMD EPYC).", "PBEsol+U single point, 4 runs (18 atoms, spin-polarised): from 10 s (30 k-points, light settings) to 24 s (48 k-points) on 4 vCPUs (AMD EPYC), summing to 64 s.", "PBEsol+U single point, 2 runs (18 atoms, spin-polarised): 15 s (192 k-points) and 21 s (240 k-points) on 16 vCPUs (AMD EPYC).", "PBEsol+U search for the lowest filling of the orbitals, 2 runs (18 atoms, 16 k-points, spin-polarised, light settings): 10 to 41 s each on 4 vCPUs (AMD EPYC).", "PBEsol+U relaxation, 2 runs (18 atoms, spin-polarised): 13 s (48 k-points, 5 steps) and 14 s (96 k-points, 2 steps) on 16 vCPUs (AMD EPYC).", "PBEsol+U single point with band energies, 2 runs (18 atoms, 192 k-points, spin-polarised): 20 s (bands at 47 k-points) and 29 s (bands at 181 k-points) on 16 vCPUs (AMD EPYC).", "PBEsol+U DFPT permittivity and Born charges with their ground state (18 atoms, 147 k-points, further k-points of its own for the field's response, spin-polarised): 4.7 min on 16 vCPUs (AMD EPYC).", "phono3py and FourPhonon, phonon Boltzmann transport with three-phonon scattering and randomly sampled four-phonon processes, after a fit of force constants to given forces (18 atoms, 350 three-phonon q-points): 5.0 min on 16 vCPUs (AMD EPYC).", "Together these used 65 vCPU-hours."]}}